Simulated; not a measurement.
{"formula": "Sr2AgAu4Zn3", "space_group": "P-4m2", "property": "plasma frequency and Fermi velocity", "method": {"name": "r²SCAN", "program": "The DFT code and BoltzTraP2 26.3.1", "known_error": "In our tests on 28 metals, its plasma frequencies missed the measured ones by 13% in the median and were mostly too high, most of all in the magnets Fe and FeSn, at 1.7 and 2.6 times the measured."}, "notes": ["BoltzTraP2 interpolated the bands from 605 irreducible k-points. The sums over the Fermi surface are at 300 K, without spin–orbit coupling. The plasma frequency is Drude's, unscreened. All electrons are taken to have one mean free path λ, which isn't calculated. Correlations that make electrons heavier are left out."], "values": {"plasma_frequency_eV": 5.27, "rms_fermi_velocity_1e5_m_per_s": 7.43, "resistivity_times_mean_free_path_1e-16_ohm_m2": 14.2, "lowest_plasma_frequency_eV": 4.46, "highest_plasma_frequency_eV": 5.64, "resistivity_times_mean_free_path_along_best_axis_1e-16_ohm_m2": 12.5, "resistivity_times_mean_free_path_along_worst_axis_1e-16_ohm_m2": 19.5}, "structure": {"cell": {"a": 4.558, "c": 10.467}, "sites": [["Sr", "2g", 0, 0.5, 0.254], ["Ag", "1a", 0, 0, 0], ["Au", "1c", 0.5, 0.5, 0.5], ["Au", "1d", 0, 0, 0.5], ["Au", "2g", 0, 0.5, 0.8581], ["Zn", "1b", 0.5, 0.5, 0], ["Zn", "2g", 0, 0.5, 0.6177]], "relaxed_in": "r²SCAN", "starting_structure": "a calculated one from the Alexandria database"}, "ground_state": {"method": "r²SCAN", "program": "dft", "energy_above_hull_meV_per_atom": 32, "magnetic_order": "none"}, "notes_on_the_results": {"notes": ["The plasma frequency is 5.64 eV in the ab plane and 4.46 along c, with a root mean square of 5.27. On their own k-mesh, these sums have 0.42 states per eV and atom at the Fermi level.", "The resistivity times λ is 12.5 × 10⁻¹⁶ Ω m² in the ab plane and 19.5 along c, with a harmonic mean of 14.2."]}, "run_times": {"this_property": ["r²SCAN single point with band energies (10 atoms, 196 k-points, bands at 50 k-points): 35 s on 4 vCPUs (AMD EPYC).", "r²SCAN single point with band energies, 6 runs (10 atoms, 196 k-points): from 14 s (bands at 105 k-points) to 59 s (bands at 320 k-points) on 16 vCPUs (AMD EPYC), summing to 3.4 min.", "BoltzTraP2, band interpolation and Boltzmann transport, 4 runs (10 atoms, 9 bands): from 10 s (252 irreducible k-points) to 16 s (50 irreducible k-points) on 4 vCPUs (AMD EPYC), summing to 51 s.", "Together these used 60 vCPU-minutes."]}}